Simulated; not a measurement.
{"formula": "Ba2AgSi3", "space_group": "Fddd", "property": "elastic stiffness", "method": {"name": "r²SCAN, from the stresses under strains of about 1% with the atoms relaxed, at 0 K", "program": "dft", "known_error": "In our tests of r²SCAN on semiconductors and insulators without moments, the bulk modulus was typically 6% from the measured one (167 crystals), and the shear modulus 4%, mostly too high (57)."}, "notes": ["The constants are the independent ones, in Voigt's notation, with x along a and y in the plane of a and b.", "The first three moduli are a polycrystal's, as Hill's means of Reuss's and Voigt's bounds, and they give the sound speeds and the Debye temperature. The hydrostatic bulk modulus is a single crystal's, in the limit of zero pressure. The minimum conductivity is Cahill's estimate of what vibrations alone would carry in the same solid fully disordered, at high temperature, and isn't the crystal's.", "An elastically stable crystal can still have unstable vibrations.", "The remaining notes are on the crystal's structure and ground state.", "In an intermetallic compound, boride, carbide or silicide of a transition metal, the gap in r²SCAN can be too wide as well as too narrow."], "caution": "The crystal's structure or ground state is in some doubt; see the notes after the results.", "structure": {"origin_choice": 2, "cell": {"a": 8.615, "b": 14.934, "c": 19.893}, "sites": [["Ba", "16g", 0.125, 0.125, 0.0006], ["Ba", "16g", 0.125, 0.125, 0.5004], ["Ag", "16f", 0.125, 0.292, 0.125], ["Si", "16f", 0.125, 0.4653, 0.125], ["Si", "32h", 0.114, 0.2953, 0.878]], "relaxed_in": "r²SCAN", "starting_structure": "a measured one from the Crystallography Open Database"}, "values": {"bulk_modulus_GPa": 54.9, "shear_modulus_GPa": 39.3, "young_modulus_GPa": 95.1, "poisson_ratio": 0.21, "elastically_stable": true, "elastic_constants_GPa": {"C11": 125, "C12": 27.7, "C13": 26.3, "C22": 125, "C23": 26.1, "C33": 90.2, "C44": 31.6, "C55": 32.7, "C66": 49.2}, "density_g_per_cm3": 4.85, "hydrostatic_bulk_modulus_GPa": 54.3, "bulk_modulus_bounds_GPa": [54.3, 55.6], "shear_modulus_bounds_GPa": [38.5, 40.0], "universal_anisotropy_index": 0.22, "bulk_over_shear_modulus": 1.4, "young_moduli_along_x_y_z_GPa": [114, 114, 81.2], "linear_compressibilities_along_x_y_z_per_TPa": [5.15, 5.18, 8.09], "longitudinal_sound_speed_km_per_s": 4.71, "transverse_sound_speed_km_per_s": 2.85, "mean_sound_speed_km_per_s": 3.15, "debye_temperature_K": 314, "minimum_lattice_thermal_conductivity_W_per_m_K": 0.65}, "ground_state": {"method": "r²SCAN", "program": "dft", "energy_above_hull_meV_per_atom": 0, "magnetic_order": "none"}, "notes_on_the_results": {"notes": ["The remaining notes are on the crystal's structure and ground state.", "Learned potentials relaxed some other structures of this formula and put them higher, and DFT didn't calculate them, so one may still be lower."]}, "run_times": {"this_property": ["r²SCAN relaxation in a fixed cell for the elastic constants, 6 runs (24 atoms, 8×8×8 k-mesh, 4 steps): 4.6 to 5.4 min each on 16 vCPUs (AMD EPYC), summing to 30 min."]}}